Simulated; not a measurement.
{"formula": "Ba2Pd6PtSb", "space_group": "C2/m", "property": "orbital make-up of the electronic states", "method": {"name": "r²SCAN, with Löwdin's projections of the states", "program": "our DFT code", "known_error": "In our tests on 61 crystals, our DFT code and VASP agreed within 0.05 eV on a centre and 1 point on a share nine times in ten, but another choice of orbitals often changes a share by 10 to 60% of itself, and typically moves a centre by 0.1 eV, or by 0.3 for an early metal's d and 0.7 for a metal's p."}, "notes": ["Our DFT code projects the states on free atoms' orbitals, made orthogonal by Löwdin's method, and our own script averages over energy, so counts and shares are approximate.", "A shell's centre is the mean energy of the middle 80% of its filled states, over all its element's atoms, and its marks are the means around their 10% and 90% points. Its count includes its share of the bonds, so a formally empty shell has one too.", "Energies are from the Fermi level, and states are counted down to −12 eV, or −17 for Ba 5p, Sb 5s and Sb 5p. A shell may have gaps between its marks, so its centre is a mean and needn't be a level. Weight in a distant band can pull a mark far out, and the centre too.", "Densities of states are of both spins, and are converged to about 5%, except beside narrow peaks and in dips. Those at the Fermi level are averaged over about 0.1 eV, so beside a steep edge they take in its tail.", "The rest of the states lies in shells that aren't named, such as most elements' outer s, or in no orbital, as between the atoms. Most metals' empty p shells aren't projected on, so their neighbours' counts and shares take in part of that weight.", "The empty d shell of Ba is projected on for the shares, and not for the counts.", "The d shell of Ba is wide enough to take in part of the neighbours' states, so its weight at the Fermi level can be too high.", "These states are calculated without spin–orbit coupling, which would split Ba 5p, Pt 5d and Sb 5p."], "values": {"filled_shells": {"Ba 5p": {"electrons_per_atom": 6.0, "centre_eV": -13.21, "lower_mark_eV": -13.3, "upper_mark_eV": -12.8}, "Pd 4d": {"electrons_per_atom": 9.4, "centre_eV": -2.53, "lower_mark_eV": -4.2, "upper_mark_eV": -1.0}, "Pt 5d": {"electrons_per_atom": 9.2, "centre_eV": -2.33, "lower_mark_eV": -4.2, "upper_mark_eV": -0.8}, "Sb 5s": {"electrons_per_atom": 1.6, "centre_eV": -10.11, "lower_mark_eV": -10.5, "upper_mark_eV": -4.8}, "Sb 5p": {"electrons_per_atom": 3.4, "centre_eV": -3.64, "lower_mark_eV": -5.8, "upper_mark_eV": -0.8}}, "states_at_the_fermi_level_per_eV_per_atom": 0.4, "mean_states_per_eV_per_atom_in_ranges_from_the_fermi_level": {"−1.5 to 0 eV": 1.15, "−0.3 to 0 eV": 0.44, "0 to 0.3 eV": 0.36, "0 to 1.5 eV": 0.34}, "shares_at_the_fermi_level_percent": {"Pd 4d": 40, "Sb 5p": 16, "Ba 5d": 10, "Pt 5d": 9, "Sb 5s": 1, "the rest": 24}, "states_at_the_fermi_level_per_eV_per_atom_of_its_element": {"Ba 5d": 0.19, "Pd 4d": 0.27, "Pt 5d": 0.36, "Sb 5s": 0.036, "Sb 5p": 0.66}}, "structure": {"cell": {"a": 12.628, "b": 5.521, "c": 8.952, "beta": 133}, "sites": [["Ba", "4i", 0.2708, 0, 0.8135], ["Pd", "4i", 0.2481, 0, 0.3986], ["Pd", "8j", 0.0152, 0.2441, 0.2726], ["Pt", "2a", 0, 0, 0], ["Sb", "2d", 0, 0.5, 0.5]], "relaxed_in": "r²SCAN", "starting_structure": "a calculated one from the Alexandria database"}, "ground_state": {"method": "r²SCAN", "program": "our DFT code", "energy_above_hull_meV_per_atom": 51, "magnetic_order": "none"}, "notes_on_the_results": {"notes": ["Within 1.5 eV of the Fermi level the density of states, per eV and atom and averaged over about 0.1 eV, is highest (2.59) at the lower end of that range. Within 1.5 eV of the Fermi level it is lowest (0.25) at +0.90 eV."]}, "run_times": {"this_property": ["Our DFT code, r²SCAN single point with density of states, 2 runs (10 atoms, 8×8×8 k-mesh, 14×14×14 k-mesh for the density of states): 90 s to 1.7 min each on 16 vCPUs (AMD EPYC).", "Of these, the runs added for the analysis of the shells (methods run: r²SCAN) used 27 vCPU-minutes.", "Of these, the runs added for the analysis of the Fermi level (methods run: r²SCAN) used 24 vCPU-minutes.", "A calculation may also rest on runs that weren't added for it."]}}